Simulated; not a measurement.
{"formula": "Rb2VF4", "space_group": "I4/mmm", "property": "magnetic ground state among collinear orders", "method": {"name": "r²SCAN+U (U = 1 eV on V)", "program": "dft", "known_error": "On oxides and halides with a U in our tests, it told rightly whether a magnet has a net moment or is an antiferromagnet in 158 of 184, missed measured ordered moments by 0.3 μB on average, and gave an order to 10 of 11 that really have none. Its competing phases and elements may have used any of our builds. Put on one zero, their energies agreed within 0.13 meV per atom in nine of ten, but about one magnetic run in fifty ended in another state."}, "notes": ["The moments are spins alone, and a site's is that within a sphere whose radius is about 0.4 of its atom's shortest bond.", "In our tests on five chlorides and bromides, the gap in r²SCAN with a U was up to 1.5 eV too narrow. We have tested no fluoride, whose gap may be several eV too narrow."], "caution": "Some of these results are doubtful; see the notes after them.", "values": {"magnetic_order": "antiferromagnetic", "kind_of_order_is_decided_in_this_method": true, "net_moment_μB_per_formula_unit": 0.0, "site_moments_μB": {"V": [2.27, -2.27]}, "list_of_orders": [{"order": "the ground state's order (spins opposed in all of the V–V pairs at 4.18 Å and half at 7.52 Å)", "energy_meV_per_magnetic_atom": -22}, {"order": "spins opposed in half of the V–V pairs at 4.18 Å and half at 7.52 Å", "energy_meV_per_magnetic_atom": -11.3}, {"order": "spins opposed in none of the V–V pairs at 4.18 Å and all at 7.52 Å", "energy_meV_per_magnetic_atom": 0.0}, {"order": "parallel spins", "energy_meV_per_magnetic_atom": 0}]}, "structure": {"cell": {"a": 4.176, "c": 13.836}, "sites": [["Rb", "4e", 0, 0, 0.3533], ["V", "2a", 0, 0, 0], ["F", "4c", 0, 0.5, 0], ["F", "4e", 0, 0, 0.1509]], "relaxed_in": "r²SCAN+U (U = 1 eV on V)", "starting_structure": "a calculated one from the Alexandria database"}, "ground_state": {"method": "r²SCAN+U", "program": "dft", "energy_above_hull_meV_per_atom": 0}, "notes_on_the_results": {"notes": ["By their coarse meshes of k-points, the list's energies can be several meV off.", "Spins are opposed in all of the V–V pairs at 4.18 Å and in none at 5.91 Å. The spins form alternating (110) layers, 3.0 Å apart. The pairs that F bridges at over 140° are V–F–V at 4.18 Å (180°), all opposed.", "This is the lowest state found from five collinear starts. The list's distances and energies, per V, are from rougher runs with fewer k-points, on the structure relaxed from parallel spins. With the full k-points, and relaxed only where that promised a gain, this state lies 22 meV per V below parallel spins. Relaxing this order promised next to no gain, so its structure is the one to which the parallel start relaxed. The list leaves out the state without moments, which lies at +3293."]}}